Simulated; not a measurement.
{"formula": "ScTiRuIr", "space_group": "F-43m", "property": "optical response and colour of a metal", "method": {"name": "r²SCAN", "program": "dft", "known_error": "In our tests on 21 metals, its reflectance near 633 nm missed the measured one by 4 percentage points in the median, but by 19 to 28 in copper, TiN and AuAl₂, and in an earlier test by 38 in VN."}, "notes": ["The spectrum is that of independent particles, without local fields or spin–orbit coupling. The free electrons' damping isn't calculated, but taken as 0.1 eV. The transitions between bands are smeared by 0.1 eV, and their lifetimes, which would smooth peaks and dips, are left out.", "A reflectance is a flat surface's at normal incidence, and the colour is that of its mirror reflection in daylight. They and ε are means over polarisations. The film is free-standing and has that mean ε, and the sunlight is AM1.5G. The sphere is far smaller than the wavelength, and a value for a range is a mean over photon energy. The dip is the lowest clear local minimum from 390 to 750 nm, and its place is only rough.", "The lowest plasmon is taken as the first energy at which ε₁ rises through zero with an ε₂ under 2, or under 5 if that zero is sharp. The strongest peak of energy loss can lie far higher. Over 8 eV ε₁ often grazes zero, so the plasmon can be many eV wide, and another zero could have counted. Its energy hasn't been tested against measurement."], "values": {"unscreened_plasma_energy_of_free_electrons_eV": 2.24, "lowest_plasmon_eV": 13.44, "interband_onset_eV": null, "reflectance_percent": {"450 nm": 49, "550 nm": 51, "633 nm": 55, "650 nm": 56}, "permittivity_at_633_nm": {"ε1": 2.6, "ε2": 24}, "dip_in_reflectance": {"wavelength_nm": 460, "reflectance_percent": 49}, "interband_ε2": {"0.5 eV": 68, "0.75 eV": 43, "1 eV": 36, "1.25 eV": 35, "1.5 eV": 44, "2 eV": 23, "3 eV": 20, "5 eV": 17}, "colour_CIELAB": {"L*": 77, "a*": 2, "b*": 2, "C*": 3}, "sunlight_absorbed_by_an_opaque_piece_percent": 43, "daylight_through_a_10_nm_film_percent": 21, "absorption_of_a_small_sphere_in_water_um2_per_um3": {"400 to 700 nm": 11, "700 to 1350 nm": 3.4}, "mean_interband_ε2_from_800_to_2500_nm": 42}, "structure": {"cell": {"a": 6.273}, "sites": [["Sc", "4a", 0, 0, 0], ["Ti", "4b", 0.5, 0.5, 0.5], ["Ru", "4c", 0.25, 0.25, 0.25], ["Ir", "4d", 0.75, 0.75, 0.75]], "relaxed_in": "r²SCAN", "starting_structure": "a calculated one from the Alexandria database"}, "ground_state": {"method": "r²SCAN", "program": "dft", "energy_above_hull_meV_per_atom": 48, "magnetic_order": "none"}, "notes_on_the_results": {"notes": ["The mean ε₁ first rises through zero at 0.14 eV, but with an ε₂ of 246 that is too damped to count as a plasmon. The lowest zero that is sharp, or has little loss, is the plasmon at 13.44 eV.", "Up to 8 eV, the mean ε₂ of the transitions between bands has a local peak of 25 at 3.4 eV. It is already over 1 at 0.3 eV, the lowest energy that is looked at, so no onset is given. A clear window, in which it stays under 1 just above the plasmon, is looked for only where the plasmon lies under 5 eV.", "The absorption of a small sphere of it in water has no strong, clear peak between 0.5 and 5 eV, but rises to 31 μm² per μm³ by 5 eV. The sphere's plasmon needs ε₁ near −3.5 and a small ε₂."]}, "run_times": {"this_property": ["r²SCAN single point with independent-particle optics (4 atoms, 1,024 k-points, 69 bands, k·p interpolation between the k-points): 30 s on 4 vCPUs (AMD EPYC)."]}}